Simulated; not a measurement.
{"film": "amorphous Ga–Zn oxide (Ga:Zn = 1:5)", "defect": "an oxygen vacancy", "method": "Plane-wave PAW DFT in VASP 6.6.1, with the potentials In_d, Ga_d_GW, Zn, O and H, at 450 eV, in a periodic amorphous cell of about 72 metal atoms, made self-consistent at the one k-point (¼, ¼, ¼). Each run begins with a rough one in PBEsol, which in a charged cell gives a BRMIX warning, as it starts from neutral atoms. Every run is a single point at a structure that r²SCAN relaxed in our DFT code, in a cell that a learned potential had quenched. A defect's structure is a minimum from a search about one site. It needn't be the lowest there, nor its charge the stable one. The cell has one defect for about 100 O, and a uniform background cancels any charge. Its O are matched to the perfect film's by the least movement, which also names any vacant site, and a distance from the defect is from the nearest of that site and its H. r²SCAN and LAK are meta-GGAs, and HSE06 is a screened hybrid. A quadrupole coupling, as NMR sees it, is C_Q = eQV_zz/h, where V_zz is the largest principal value in size of the electric field gradient at the nucleus, with the atoms at rest and no spin. η is that tensor's asymmetry, from 0 to 1, and near 1 the sign of C_Q means little. Q is 2.85783 for ²H, −25.58 for ¹⁷O, 772 for ¹¹⁵In, 107 for ⁷¹Ga and 122 for ⁶⁷Zn, in mb (Pyykkö, Mol. Phys. 116, 1328, 2018), the last good to 8%. The cores are frozen, so their polarisation is left out. The atoms described are any H, any hydroxyl's O, the nearest metal to any H on metal and, where electrons are trapped, the nearby metal or pair of metals whose spheres gain most s electrons in r²SCAN. Beside an H, those must also match the metals that hold the electrons in our DFT code. If that leaves no O or no metal, the most changed one is added, which is that within 4 Å whose 1s level the defect moves most, up or down. In, Ga and Zn count as bonded to O within 2.65, 2.35 and 2.5 Å, and to H within 2.45, 2.2 and 2.25, and H to O within 1.3.", "film's_making": "The film is modelled by 7 cubic, periodic and stoichiometric cells of 150 atoms, with no surface and no hydrogen of their own. A learned potential cooled each from a melt, at 30 K/ps from 1,900 to 700 K, at no pressure. Most compositions were cooled more slowly, but those like this one then tend to crystallise. 1 more of this film's cells was dropped for beginning to crystallise. r²SCAN relaxed the cells to zero pressure, though a cube keeps a shear stress of about 1 GPa, and aged them: it put a vacancy (neutral, and +2) or a proton at each O, or a hydride beside each metal atom, relaxed, undid that and relaxed again, and kept any form that was over 0.04 eV lower with no O–O or metal–metal bond. A wider search can still find lower ones. A sputtered or ALD film isn't made so, and its structure may differ.", "known_errors": "Against PySCF's r²SCAN with all electrons in 11 small molecules, the gradients at In, Ga and Zn were on average 10 to 12% too small with the usual potentials, and 2 to 4% with semicore ones, which free the next s and p shells. With either they were about 4% too small at O, and 3% too large at H. In four cells of amorphous InGaZnO₄, semicore potentials raised In's by 10%, Ga's by 9% and Zn's by 4%. No value here is corrected for that. In five defects' cells with the usual potentials, a cutoff of 600 eV or four k-points moved an element's in r²SCAN by under 1% on average. No larger cell was tried, and no second code has repeated a film.", "lab_check": "Against seven measured couplings of Zn, Ga and O in crystalline oxides and hydroxides, r²SCAN's median miss was 20%, which misses our bar of 15%, LAK's 20% and HSE06's 18%. r²SCAN's were 20 to 26% too small at three Ga, 43% at the one Zn, and up to 17% too large at three O. With semicore potentials, which we tried afterwards, its median miss was 18%. We found none at In or H, or in a film.", "series": "Quadrupole couplings: oxygen vacancies in amorphous Ga–Zn oxide (Ga:Zn = 1:5)", "cell": {"name": "cell 5, site 116", "atoms_with_no_defect": "Ga12 Zn60 O78", "side_Å": 12.34, "film's_density_g/cm³": 5.27}, "charge": "0", "metals_about_the_vacant_site_in_the_perfect_film": "GaZn3", "atoms_within_4_Å_of_the_defect_or_described_below,_by_their_numbers_in_this_cell,_xyz_in_Å": "the vacant site: 0.00 0.00 0.00; Zn 49: 1.25 -0.59 -0.25; Zn 68: -0.32 1.68 -0.64; Zn 21: 0.17 0.84 1.65; O 141: 0.91 -2.55 0.27; O 126: -1.74 0.95 2.13; O 96: 1.65 -1.12 -2.14; O 146: 0.21 2.83 0.91; Ga 1: -0.86 -2.91 0.05; O 136: 1.42 -0.25 2.73; O 108: -0.16 1.87 -2.56; O 122: -1.59 -2.30 -1.55; O 78: -1.85 -2.22 1.41; O 114: 3.20 -0.37 0.54; O 98: -2.25 2.45 -0.61; Zn 60: -0.24 -1.84 -2.86; Zn 25: -2.89 -0.61 1.75; Zn 24: 1.08 0.51 -3.25; Zn 28: -2.46 2.66 1.36; Zn 34: -3.59 1.13 -1.06; Zn 23: -3.38 -1.53 -1.32; Zn 66: -1.78 0.99 -3.38; Zn 18: 1.30 -3.10 2.10; Zn 57: 3.57 1.54 0.81", "about_this_form": ["In r²SCAN this form's highest filled level lies 0.3 to 0.7 eV under the conduction edge. ", "The film doesn't go back once this defect is undone, so its changes include a lasting rearrangement."], "nuclei": [{"nucleus": "¹⁷O of atom 78", "is": "the most changed O within 4 Å", "neighbours_(and_how_many_O_each_metal_has)": "Ga at 1.81 Å (4 O), Zn at 1.95 Å (4 O), Zn at 1.95 Å (4 O)", "from_the_defect_Å": 3.22, "in_the_perfect_film": "Ga at 1.82 Å (4 O), Zn at 1.99 Å (4 O), Zn at 2.07 Å (4 O), Zn at 2.10 Å (4 O)", "moved_from_there_Å": 0.08, "in_the_perfect_film_in_r²SCAN": {"C_Q_MHz": 3.66, "η": 0.32}, "C_Q_MHz": {"r²SCAN": 5.43, "LAK": 5.1, "HSE06": 5.6}, "η": {"r²SCAN": 0.96, "LAK": 0.99, "HSE06": 0.96}}, {"nucleus": "⁶⁷Zn of atom 21", "is": "a metal with a share of the trapped electrons", "neighbours": "O at 1.97, 1.98 and 2.12 Å; nearest metal Zn at 2.49 Å", "from_the_defect_Å": 1.86, "in_the_perfect_film": "O at 1.98, 2.00, 2.00, 2.12 and 2.31 Å; nearest metal Zn at 2.78 Å", "moved_from_there_Å": 0.26, "s_electrons_gained_in_r²SCAN": 0.06, "in_the_perfect_film_in_r²SCAN": {"C_Q_MHz": -12.5, "η": 0.22}, "C_Q_MHz": {"r²SCAN": 18.3, "LAK": 18.7, "HSE06": 18.6}, "η": {"r²SCAN": 0.79, "LAK": 0.75, "HSE06": 0.77}}, {"nucleus": "⁶⁷Zn of atom 49", "is": "a metal with a share of the trapped electrons", "neighbours": "O at 2.00, 2.05 and 2.12 Å; nearest metal Zn at 2.61 Å", "from_the_defect_Å": 1.41, "in_the_perfect_film": "O at 1.90, 1.93, 2.01 and 2.03 Å; nearest metal Ga at 2.63 Å", "moved_from_there_Å": 0.62, "s_electrons_gained_in_r²SCAN": 0.05, "in_the_perfect_film_in_r²SCAN": {"C_Q_MHz": 17.9, "η": 0.96}, "C_Q_MHz": {"r²SCAN": -13.1, "LAK": -14.1, "HSE06": -14.8}, "η": {"r²SCAN": 0.42, "LAK": 0.39, "HSE06": 0.38}}], "other_atoms_within_4_Å": {"columns": "the atom (and its neighbours), its distance from the defect in Å, C_Q in MHz in the perfect film in r²SCAN, the same here in r²SCAN, LAK and HSE06, and η here in r²SCAN", "rows": ["Zn 68 (3 O, was 4 O) 1.83 -22.0 22.8 23.5 23.7 0.82", "O 141 (GaZn2) 2.72 2.85 3.19 2.98 3.34 0.72", "O 126 (Zn4) 2.91 1.01 0.73 0.72 0.75 0.56", "O 96 (GaZn3) 2.92 -3.91 -4.32 -4.15 -4.45 0.46", "O 146 (GaZn2) 2.98 -3.88 -4.63 -4.35 -4.85 0.45", "Ga 1 (4 O) 3.03 -13.7 26.0 26.1 27.2 0.29", "O 136 (GaZn2) 3.09 -4.94 -4.41 -4.22 -4.56 0.86", "O 108 (Zn4) 3.17 -1.14 -1.60 -1.48 -1.53 0.28", "O 122 (GaZn3) 3.19 2.80 2.11 1.97 2.16 0.38", "O 114 (GaZn3) 3.27 -1.65 -1.12 -1.13 -1.21 0.78", "O 98 (Zn4) 3.38 -1.84 -1.75 -1.67 -1.79 0.50", "Zn 60 (4 O) 3.41 29.1 31.1 31.7 31.6 0.49", "Zn 25 (4 O) 3.43 16.7 19.7 20.2 20.0 0.22", "Zn 24 (4 O) 3.46 24.2 20.8 21.2 21.1 0.79", "Zn 28 (4 O) 3.87 -18.1 -18.7 -19.0 -19.5 0.75", "Zn 34 (4 O) 3.92 19.2 19.3 19.4 19.4 0.63", "Zn 23 (4 O) 3.94 16.4 18.5 18.8 19.0 0.75", "Zn 66 (4 O) 3.95 31.9 31.1 31.7 31.4 0.21", "Zn 18 (4 O) 3.97 -12.2 -11.5 -11.7 -12.0 0.75", "Zn 57 (4 O) 3.97 19.3 -19.6 -19.9 -20.4 0.78"]}, "run_times": ["r²SCAN ground state, with core levels and field gradients, in VASP, 2 runs (149 to 150 atoms): 395 to 533 s each on 16 vCPUs (AMD EPYC).", "LAK ground state, with core levels and field gradients, in VASP (149 atoms): 390 s on 16 vCPUs (Intel Xeon).", "HSE06 ground state, with core levels and field gradients, in VASP (149 atoms): 1,847 s on 16 vCPUs (Intel Xeon)."]}